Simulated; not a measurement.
{"formula": "WO3", "space_group": "Pm", "property": "relaxed structure and formation energy", "method": {"name": "r²SCAN", "program": "our DFT code", "known_error": "On oxides and halides in our tests, it missed measured formation enthalpies by 0.07 eV per atom and volumes by 1% on average. Its competing phases and elements may have used any of our builds. Put on one zero, their energies agreed within 0.13 meV per atom in nine of ten, but about one magnetic run in fifty ended in another state."}, "notes": ["The values with spin–orbit coupling rest on a further run, with no atom moved. All the others leave it out. In our tests on six compounds, our DFT code and VASP differed by 0.01 eV per atom on average in the coupling's effect on the formation energy.", "The hull is built from a list of measured and predicted phases of these elements, in the same method. Most of those were relaxed by a learned potential and then loosely by DFT, which in a few left the potential's cell as it was.", "In our tests the cohesive energies of 22 transition metals missed by 0.4 eV per atom on average, and a compound carries its elements' errors in proportion.", "A label such as W1 counts that element's sites, in the structure's order.", "The formation energy is relative to bcc W and O₂ molecules.", "In a wide-gap oxide of Ti, V, Nb, Ta, Mo or W, the gap in r²SCAN is typically 0 to 15% below the measured edge of absorption, by our tests.", "With spin–orbit coupling a gap in r²SCAN is usually too narrow, so it needn't be nearer the real one than the gap without."], "values": {"formation_energy_eV_per_atom": -2.255, "energy_above_hull_meV_per_atom": 59, "cohesive_energy_eV_per_atom": 6.38, "band_gap_eV": 3.11, "gap_is_direct": false, "least_direct_gap_eV": 3.14, "density_g_per_cm3": 6.09, "volume_Å3_per_atom": 15.81, "magnetic_order": "none", "formation_energy_with_spin_orbit_eV_per_atom": -2.24, "band_gap_with_spin_orbit_eV": 3.0, "least_direct_gap_with_spin_orbit_eV": 3.02, "dimensions_of_bonding": 3, "is_polar": true, "nearest_neighbours_Å": {"W–O": 1.69}, "neighbours": {"W1": "6 O (5 at 1.74 to 1.96 and 1 at 2.27 Å) [WO₆ octahedron, uneven bonds, angles 81 to 102°]", "W2": "6 O (3 at 1.75 to 1.79, 2 at 2.03 and 1 at 2.44 Å) [WO₆ octahedron, uneven bonds, angles 75 to 102°]", "W3": "5 O (1 at 1.69, 2 at 1.86 and 2 at 1.93 Å) [WO₅ square pyramid]", "W4 and W5": "6 O at 1.79 to 2.07 Å [WO₆ octahedron, uneven bonds, angles 81 to 100°]", "O1, O4, O5, O7, O9, O10, O13 and O14": "2 W at 1.86 to 1.96 Å (137 to 153° apart)", "O2 and O3": "2 W (1 at 1.74 to 1.75 and 1 at 2.27 to 2.44 Å) (132 to 145° apart)", "O6": "1 W at 1.69 Å", "O8, O11 and O12": "2 W (1 at 1.79 to 1.81 and 1 at 2.03 to 2.07 Å) (139 to 161° apart)"}, "shortest_distances_of_other_pairs_Å": {"W–W": 3.54}, "lowest_mixture_of_other_formulas": [{"formula": "W25O73", "space_group": "P2/c", "share_of_atoms": 0.98, "formation_energy_eV_per_atom": -2.31, "structure_is_from": "the Materials Project"}, {"formula": "O2", "space_group": "C2/m", "share_of_atoms": 0.02, "formation_energy_eV_per_atom": -0.028, "structure_is_from": "the Materials Project"}], "energy_above_that_mixture_meV_per_atom": 10}, "measured": ["Measured on WO3 (phase not stated): band gap 2.8 eV (indirect, approximate).", "Measured on WO3 (P21/c): band gap 2.6 eV (bulk).", "Measured on WO3 (P21/c): band gap 2.7 eV.", "Measured on WO3 (P21/c): cohesive energy 2439.8 kJ/mol, or 6.3217 eV per atom (enthalpy of atomisation at 298.15 K).", "Measured on WO3 (P21/c): cohesive energy 2439.8 kJ/mol, or 6.3217 eV per atom (atomisation enthalpy at 298 K).", "Measured on WO3 (P21/c): cohesive energy 6.3217 eV per atom (standard enthalpy of atomisation at 298 K).", "Measured on WO3 (P21/c): density 7.16 g/cm³.", "Measured on WO3 (P21/c): density 7.16 g/cm³ (crystalline, approximate).", "Measured on WO3 (P21/c): formation enthalpy -200.84 kcal/mol (298 K, yellow form).", "Measured on WO3 (monoclinic, P21/c): formation enthalpy -842.7 kJ/mol (298 K).", "Measured on WO3 (P21/c): formation enthalpy -201.45 kcal/mol (298 K, yellow form).", "Measured on WO3 (P21/c): smallest direct gap 3.5 eV (direct optical gap, photoelectrochemical).", "Measured on WO3 (P21/c): volume 13.24 Å³/atom (diffraction).", "Measured on WO3 (P21/c): volume 13.22 Å³/atom (diffraction)."], "structure": {"cell": {"a": 7.648, "b": 7.25, "c": 8.109, "beta": 100.1}, "sites": [["W", "1a", 0, 0, 0], ["W", "1a", 0.4863, 0, 0.0336], ["W", "1b", 0.5998, 0.5, 0.6068], ["W", "2c", 0.2194, 0.2549, 0.6977], ["W", "2c", 0.8427, 0.2444, 0.3269], ["O", "1a", 0.2333, 0, 0.6457], ["O", "1a", 0.2919, 0, 0.1196], ["O", "1a", 0.7708, 0, 0.9365], ["O", "1a", 0.865, 0, 0.4137], ["O", "1b", 0.2127, 0.5, 0.7809], ["O", "1b", 0.7062, 0.5, 0.808], ["O", "1b", 0.8517, 0.5, 0.2741], ["O", "2c", 0.0515, 0.2924, 0.5176], ["O", "2c", 0.0731, 0.1794, 0.8594], ["O", "2c", 0.4074, 0.3259, 0.5945], ["O", "2c", 0.4257, 0.185, 0.8882], ["O", "2c", 0.6419, 0.18, 0.1864], ["O", "2c", 0.7104, 0.3208, 0.4971], ["O", "2c", 0.9911, 0.1818, 0.1766]], "relaxed_in": "r²SCAN", "before_relaxation": {"source": "a calculated one from the Materials Project", "space_group": "Pm", "cell": {"a": 7.58, "b": 7.402, "c": 8.435, "beta": 101.28}, "sites": [["W", "1a", 0, 0, 0], ["W", "1a", 0.498, 0, 0.02], ["W", "1b", 0.5735, 0.5, 0.5752], ["W", "2c", 0.2074, 0.2505, 0.6973], ["W", "2c", 0.8392, 0.2489, 0.3188], ["O", "1a", 0.2085, 0, 0.6318], ["O", "1a", 0.283, 0, 0.0915], ["O", "1a", 0.7552, 0, 0.9354], ["O", "1a", 0.8484, 0, 0.3903], ["O", "1b", 0.1959, 0.5, 0.766], ["O", "1b", 0.7046, 0.5, 0.7676], ["O", "1b", 0.847, 0.5, 0.2546], ["O", "2c", 0.0298, 0.2922, 0.5072], ["O", "2c", 0.0548, 0.1796, 0.8479], ["O", "2c", 0.3879, 0.3228, 0.5794], ["O", "2c", 0.4142, 0.1845, 0.8671], ["O", "2c", 0.6282, 0.1827, 0.1637], ["O", "2c", 0.6774, 0.3216, 0.4572], ["O", "2c", 0.9877, 0.1819, 0.1664]]}}, "notes_on_the_results": {"notes": ["DFT reaches this structure both by itself and after a learned potential has taken the relaxation's first steps. No distortion of lower symmetry was looked for, except any that an order of spins or orbitals brings, so the crystal may be unstable against one.", "Through their 6 O, W1, W2, W4 and W5 each share corners with 6 W (W–O–W 132 to 161°). Through its 5 O, W3 shares corners with 4 W (W–O–W 143 to 152°).", "The crystal lies 59 meV per atom above another structure of this formula, a measured one (COD 2106293) in space group P-1. That structure has a formation energy of −2.313 eV per atom and 13.4 Å³ per atom, and is listed with 32 atoms in its primitive cell. On its own mesh of k-points, that structure's gap is 2.1 eV in r²SCAN.", "No moments survive from a start with parallel spins.", "The band gap is indirect, from a point near k = (0.5, 0.3, 0) to a point near k = (0.18, 0.17, 0.24). The least direct gap lies at a point near k = (0.25, 0.2, 0.25). Here k is in the reciprocal axes of the conventional cell."]}, "run_times": {"relaxation_and_ground_state": ["The learned potential PET-MAD, first guess at the structure, which DFT may not use (28 atoms): 24 s on 4 vCPUs (AMD EPYC).", "Our DFT code, r²SCAN single point, 3 runs (28 atoms): from 14 s (24 k-points, spin-polarised) to 20 s (90 k-points) on 16 vCPUs (AMD EPYC), summing to 48 s.", "Our DFT code, r²SCAN single point (28 atoms, 18 k-points): 17 s on 4 vCPUs (AMD EPYC).", "Our DFT code, r²SCAN relaxation, 2 runs (28 atoms): 13 s (18 k-points, 8 steps) and 16 s (24 k-points, 7 steps) on 16 vCPUs (AMD EPYC).", "Our DFT code, r²SCAN single point with band energies, 2 runs (28 atoms, 24 k-points): 24 s (bands at 50 k-points) and 30 s (bands at 77 k-points) on 16 vCPUs.", "Our DFT code, r²SCAN+SOC single point with band energies, 2 runs (28 atoms, 18 k-points): 27 s (bands at 17 k-points) and 41 s (with a search for the band edges over many further k-points) on 16 vCPUs (AMD EPYC).", "Together these used 56 vCPU-minutes."]}}